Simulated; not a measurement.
{"formula": "Ca3Al5", "space_group": "Cmcm", "property": "optical response and colour of a metal", "method": {"name": "r²SCAN", "program": "dft", "known_error": "In our tests on 21 metals, its reflectance near 633 nm missed the measured one by 4 percentage points in the median, but by 19 to 28 in copper, TiN and AuAl₂, and in an earlier test by 38 in VN."}, "notes": ["The spectrum is that of independent particles, without local fields or spin–orbit coupling. The free electrons' damping isn't calculated, but taken as 0.1 eV. The transitions between bands are smeared by 0.1 eV, and their lifetimes, which would smooth peaks and dips, are left out.", "A reflectance is a flat surface's at normal incidence, and the colour is that of its mirror reflection in daylight. They and ε are means over polarisations. The film is free-standing and has that mean ε, and the sunlight is AM1.5G. The sphere is far smaller than the wavelength, and a value for a range is a mean over photon energy.", "The lowest plasmon is taken as the first energy at which ε₁ rises through zero with an ε₂ under 2, or under 5 if that zero is sharp. The strongest peak of energy loss can lie far higher. Over 8 eV ε₁ often grazes zero, so the plasmon can be many eV wide, and another zero could have counted. Its energy hasn't been tested against measurement."], "values": {"unscreened_plasma_energy_of_free_electrons_eV": 2.77, "least_unscreened_plasma_energy_over_polarisations_eV": 1.81, "polarisation_of_plasmon_and_onset": "along a", "lowest_plasmon_eV": 12.42, "interband_onset_eV": null, "reflectance_percent": {"450 nm": 60, "550 nm": 59, "633 nm": 58, "650 nm": 57}, "permittivity_at_633_nm": {"ε1": -0.23, "ε2": 25}, "interband_ε2": {"0.5 eV": 33, "0.75 eV": 30, "1 eV": 34, "1.25 eV": 33, "1.5 eV": 30, "2 eV": 25, "3 eV": 14, "5 eV": 3.9}, "plasmonic_quality_−ε1/ε2_at_633_nm": 0.01, "colour_CIELAB": {"L*": 81, "a*": 0, "b*": -1, "C*": 1}, "sunlight_absorbed_by_an_opaque_piece_percent": 41, "daylight_through_a_10_nm_film_percent": 19, "width_of_hyperbolic_range_eV": 0.0, "absorption_of_a_small_sphere_in_water_um2_per_um3": {"400 to 700 nm": 13, "700 to 1350 nm": 4.5}, "mean_interband_ε2_from_800_to_2500_nm": 32}, "structure": {"cell": {"a": 4.567, "b": 11.009, "c": 15.276}, "sites": [["Ca", "4c", 0, 0.1304, 0.25], ["Ca", "8f", 0, 0.4124, 0.1098], ["Al", "4c", 0, 0.8336, 0.25], ["Al", "8f", 0, 0.1142, 0.0349], ["Al", "8f", 0, 0.2907, 0.5975]], "relaxed_in": "r²SCAN", "starting_structure": "a guess, made by putting other elements into another crystal's structure, and relaxing or resizing it with learned potentials"}, "ground_state": {"method": "r²SCAN", "program": "dft", "energy_above_hull_meV_per_atom": 25, "magnetic_order": "none"}, "notes_on_the_results": {"notes": ["The free electrons' plasma energy is 2.77 eV (3.7 along a, 1.8 along b and 2.4 along c). The plasmon is given for light polarised along a, where the crystal conducts best. That polarisation's ε₁ first rises through zero at 1.46 eV, but with an ε₂ of 16 that is too damped to count as a plasmon. The lowest zero that is sharp, or has little loss, is the plasmon at 12.42 eV.", "Up to 8 eV, the mean ε₂ of the transitions between bands has a local peak of 34 at 1.0 eV. For light polarised along a, the ε₂ of the transitions between bands is already over 1 at 0.3 eV, the lowest energy that is looked at, so no onset is given. A clear window, in which it stays under 1 just above the plasmon, is looked for only where the plasmon lies under 5 eV.", "At 633 nm, by axis, ε is 6.7 + 22i along a, −2.0 + 29i along b and −5.5 + 22i along c. Depending on the polarisation, it reflects 51% along a, 61% along b and 60% along c, a contrast of 9 points by the unrounded values.", "The absorption of a small sphere of it in water has no strong, clear peak between 0.5 and 5 eV, but rises to 136 μm² per μm³ by 5 eV. The sphere's plasmon needs ε₁ near −3.5 and a small ε₂.", "From 0.3 eV, the lowest energy that is looked at, to 2.34 eV, ε₁ is negative for one polarisation and positive for another. But to count as hyperbolic it has to be larger in size than ε₂ in both, and no such range is 0.05 eV wide. Within that stretch it comes nearest at 0.55 eV, where ε is −30 + 43i along a, 19 + 29i along b and 22 + 30i along c."]}, "run_times": {"this_property": ["r²SCAN single point with independent-particle optics (16 atoms, 160 k-points, 40-point k-mesh for the optics, 183 bands, k·p interpolation between the k-points): 45 s on 16 vCPUs (AMD EPYC)."]}}